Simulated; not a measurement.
{"formula": "LiDySn", "space_group": "P6_3mc", "property": "Mössbauer parameters", "of": {"nucleus": "119Sn"}, "method": {"name": "r²SCAN", "program": "our DFT code", "known_error": "In our tests its isomer shifts missed 27 measured ones by 0.12 mm/s on average, and its splittings were typically a quarter off, and too large for tin(II)."}, "notes": ["The parameters are for atoms at rest. Velocities are for the γ ray of 23.87 keV. The splitting has the sign of eQVzz, for the excited level's tabulated quadrupole moment Q of −132 mb (Stone, IAEA, INDC(NDS)-0833, 2021). A site's number counts its element's sites in the structure's order.", "The isomer shift is against CaSnO₃ or SnO₂, from the density at the nucleus by a straight line that is fitted to the measured shifts of 27 sites. How well it ranks similar crystals hasn't been tested. Any hyperfine field from the 4f moments of Dy is left out.", "Spin–orbit coupling is left out, which can move the gradients at and beside Sn. In our tests it moved some heavy elements' by next to nothing, and Bi's in Bi₂Se₃ by over half.", "The remaining notes are on the crystal's structure and ground state.", "Dy is calculated as trivalent, with its 4f electrons held in the core, so their moment and levels are left out. Its PAW file is pslibrary's, regenerated with an added f projector that was set by agreement with VASP.", "The ground state's values with spin–orbit coupling are our DFT code's without it, plus the changes that VASP finds in r²SCAN, since our DFT code can't add it with our PAW files that hold 4f electrons in the core."], "caution": "The crystal's structure or ground state is in some doubt; see the notes after the results.", "values": {"sites": {"Sn1": {"isomer_shift_mm_per_s": 1.74, "quadrupole_splitting_mm_per_s": -0.28, "Vzz_1e21_V_per_m2": 3.41, "asymmetry": 0, "Vzz_axis": "along c"}, "Sn2": {"isomer_shift_mm_per_s": 1.74, "quadrupole_splitting_mm_per_s": -0.48, "Vzz_1e21_V_per_m2": 5.77, "asymmetry": 0.22, "Vzz_axis": "at 60° to its shortest bond (to Li)"}}, "mean_isomer_shift_mm_per_s": 1.74}, "structure": {"cell": {"a": 9.315, "c": 7.349}, "sites": [["Li", "2b", "1/3", "2/3", 0], ["Li", "6c", 0.1668, 0.8332, 0.3818], ["Dy", "2a", 0, 0, 0.1729], ["Dy", "6c", 0.4883, 0.5117, 0.679], ["Sn", "2b", "1/3", "2/3", 0.4135], ["Sn", "6c", 0.1667, 0.8333, 0.9429]], "relaxed_in": "r²SCAN", "starting_structure": "a calculated one from the Materials Project"}, "ground_state": {"method": "r²SCAN", "program": "our DFT code", "energy_above_hull_meV_per_atom": 0, "magnetic_order_without_4f_moments": "none"}, "notes_on_the_results": {"notes": ["By Löwdin's projections, Sn1's valence shell holds 1.38 s and 3.64 p electrons, of which the p orbital along the axis of Vzz holds 1.20 electrons, and the two across it 1.22 each on average; Sn2's valence shell holds 1.38 s and 3.60 p electrons, of which the p orbital along the axis of Vzz holds 1.17 electrons, and the two across it 1.21 each on average. These counts move charge from anions to cations, so they compare only between sites with like neighbours, and to about 0.03 electron. In our tests an imbalance of under 0.2 electron followed the gradient poorly. In a few test crystals an s electron was worth about +3.6 mm/s of shift, and a p electron −0.4.", "The remaining notes are on the crystal's structure and ground state.", "The ground state's bands, in r²SCAN, touch or overlap only slightly, and that functional can close a real gap."]}, "run_times": {"this_property": ["Our DFT code, r²SCAN single point with electric field gradients, 2 runs (24 atoms): 19 s (189 k-points) and 31 s (441 k-points) on 16 vCPUs (AMD EPYC).", "Our DFT code, r²SCAN single point (24 atoms, 189 k-points): 31 s on 16 vCPUs (AMD EPYC).", "Together these used 22 vCPU-minutes."]}}